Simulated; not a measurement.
{"formula": "V3S4", "space_group": "C2/m", "property": "lattice thermal conductivity", "of": {"temperature_K": 600}, "method": {"name": "the phonons' Boltzmann equation with three-phonon, four-phonon and isotope scattering but none by electrons or spins, and wave-like tunnelling between branches, on forces from r²SCAN", "program": "The DFT code, phono3py 4.13 and FourPhonon 1.3, with our own scripts for the force constants", "known_error": "In our test of r²SCAN near 300 K on 44 crystals that are bonded in three dimensions, it lay typically 13% above single crystals' measured values and 50% above polycrystals', and one in ten was off by a factor of 2. None of those was a metal or a magnet, or held hydrogen."}, "notes": ["The conductivity is a mean over directions, for the perfect lattice as it is at 0 K, whether or not that survives to this temperature.", "The force constants were fitted to the forces in 100 randomly displaced supercells, without the long-range forces of Born charges, which need a gap.", "In r²SCAN the crystal has no gap, or one of under 0.1 eV. Heat that electrons carry, which is most of a good metal's, is left out, and so is their scattering of phonons. In our test, InAs, InSb and black phosphorus, whose calculated gaps are under 0.1 eV, came within 13% of their measured conductivities. Cu, TiC and θ-TaN came within 15% of the lattice's part in published calculations that have that scattering, but W was 4 times as high. Al was about 2 to 3.5 times as high as published even without it.", "The strongest bonds set the cubic forces' share, which says little of a loosely held atom.", "The carriers' medians are weighted by the heat that each mode carries, and that of the free path needn't be the product of the other two. These medians follow whichever modes still carry the heat, so more scattering can raise them.", "Branches are counted from the lowest at each wavevector.", "The phonons' mesh has 1,530 wavevectors, and a listed mode's share of the heat is that of all its equivalent wavevectors together. The modes nearest Γ also stand for the longer waves that the mesh misses, so their shares, and those of the lowest frequencies, depend on the mesh.", "Tunnelling between branches is in the conductivity, and is left out of the shares of the heat and of the medians. Tunnelling isn't calculated again for any figure in grains, with one isotope or without four-phonon scattering.", "The grains' walls are taken to scatter every phonon.", "The heat capacity and the diffusivity too are the vibrations' alone.", "The supercells' electrons are smeared by 0.2 eV, which weakens any anomaly that comes from the Fermi surface.", "Wavevectors q are in the reciprocal axes of the conventional cell.", "The remaining notes are on the crystal's structure and ground state.", "r²SCAN can give a metal moments that are too large, or that the real one lacks, and can choose the wrong order.", "r²SCAN's large moments on V made several metals' volumes over 5% too large in our tests."], "caution": "The crystal's structure or ground state is in some doubt; see the notes after the results.", "structure": {"cell": {"a": 12.697, "b": 3.401, "c": 6.013, "beta": 116.42}, "sites": [["V", "2a", 0, 0, 0], ["V", "4i", 0.2596, 0, 0.2921], ["S", "4i", 0.1165, 0, 0.4458], ["S", "4i", 0.3645, 0, 0.0232]], "relaxed_in": "r²SCAN", "starting_structure": "a measured one from the Crystallography Open Database"}, "values": {"conductivity_W_per_m_K": 5.7, "conductivity_by_axis_W_per_m_K": {"a": 5.2, "b": 6.0, "c": 5.4}, "principal_conductivities_W_per_m_K": [4.9, 6.0, 6.4], "isotopically_pure_conductivity_W_per_m_K": 5.7, "conductivity_in_100_nm_grains_W_per_m_K": 4.2, "lattice_thermal_diffusivity_mm2_per_s": 2.4, "isochoric_heat_capacity_MJ_per_m3_K": 2.41, "heat_carriers": {"median_free_path_nm": 25, "median_speed_km_per_s": 3.5, "median_lifetime_ps": 6.9, "percent_of_heat_capacity_that_carries_half_the_heat": 1.4}, "frequency_below_which_heat_is_carried_cm-1": {"50%": 85, "90%": 178}, "percent_of_heat_by_frequency_cm-1": {"0 to 25": 1, "25 to 50": 20, "50 to 75": 16, "75 to 100": 24, "100 to 125": 16, "125 to 150": 7, "150 to 175": 4, "175 to 200": 4, "200 to 225": 3, "over 225": 3}, "percent_of_heat_by_branch": {"1": 31, "2": 24, "3": 30, "4": 2, "5": 2, "6": 3, "7 to 21": 8}, "modes_that_carry_the_most_heat": [{"branch": 3, "at": "q = (0, 1/17, 0)", "equivalent_wavevectors": 2, "frequency_cm-1": 35, "speed_km_per_s": 6.1, "lifetime_ps": 40, "percent_of_heat": 2.2}, {"branch": 3, "at": "q = (1/5, 0, 0)", "equivalent_wavevectors": 2, "frequency_cm-1": 38, "speed_km_per_s": 6.6, "lifetime_ps": 29, "percent_of_heat": 1.8}, {"branch": 1, "at": "q = (1/5, 0, −1/9)", "equivalent_wavevectors": 2, "frequency_cm-1": 26, "speed_km_per_s": 3.9, "lifetime_ps": 67, "percent_of_heat": 1.6}, {"branch": 1, "at": "q = (1/5, 1/17, 0)", "equivalent_wavevectors": 4, "frequency_cm-1": 29, "speed_km_per_s": 3.5, "lifetime_ps": 50, "percent_of_heat": 1.6}, {"branch": 3, "at": "q = (0, 0, 1/9)", "equivalent_wavevectors": 2, "frequency_cm-1": 47, "speed_km_per_s": 6.8, "lifetime_ps": 21, "percent_of_heat": 1.6}, {"branch": 3, "at": "q = (1/5, 1/17, −1/9)", "equivalent_wavevectors": 4, "frequency_cm-1": 55, "speed_km_per_s": 5.9, "lifetime_ps": 15, "percent_of_heat": 1.4}, {"branch": 1, "at": "q = (0, 1/17, 0)", "equivalent_wavevectors": 2, "frequency_cm-1": 20, "speed_km_per_s": 3.5, "lifetime_ps": 53, "percent_of_heat": 1.0}, {"branch": 3, "at": "q = (1/5, 2/17, −1/9)", "equivalent_wavevectors": 4, "frequency_cm-1": 79, "speed_km_per_s": 5.5, "lifetime_ps": 16, "percent_of_heat": 1.0}], "heat_capacity_weighted_anharmonic_linewidth_percent_of_frequency": 1.6, "cubic_forces_at_classical_thermal_displacements_percent_of_harmonic": 23, "four_phonon_percent_of_heat_carrying_phonons_scattering": 8, "tunnelling_percent_of_conductivity": 3}, "ground_state": {"method": "r²SCAN", "program": "dft", "energy_above_hull_meV_per_atom": 0, "magnetic_order": "antiferromagnetic"}, "notes_on_the_results": {"notes": ["The direction of the lowest principal value lies 26° from a.", "The forces are those of its antiferromagnetic order at 0 K. Its spins then have less symmetry than the crystal, so the fit averages the force constants over their domains, and misses the harmonic forces by 6.2%. Heat that the spins carry is left out, and so is their scattering of phonons.", "The conductivity would be 10% higher without four-phonon scattering, and 1% higher in the relaxation-time approximation.", "Our own correction for the longest sound waves, which phono3py's mesh samples poorly, gives 9% of the conductivity.", "A separate calculation of its harmonic spectrum, by frozen waves, found no imaginary mode at its own wavevectors.", "The remaining notes are on the crystal's structure and ground state.", "Its volume ends 6% larger than in the measured structure from which it began, which is beyond the usual error.", "In its magnetic order, a distortion strains the crystal by up to 1.0% and shifts atoms by up to 0.02 Å, which is averaged out in the structure that is given.", "The ground state's bands, in r²SCAN, touch or overlap only slightly, and that functional can close a real gap."]}, "run_times": {"this_property": ["Drawing of randomly displaced supercells: 1 s on 4 vCPUs (Intel Xeon).", "r²SCAN single point, 104 runs (spin-polarised): from 67 s (42 atoms, 24 k-points) to 18 min (70 atoms, 60 k-points) on 16 vCPUs, summing to 6.9 h.", "phono3py and FourPhonon, phonon Boltzmann transport with three-phonon scattering and randomly sampled four-phonon processes, after a fit of force constants to given forces (7 atoms, 1,530 three-phonon q-points): 4.6 min on 16 vCPUs (Intel Xeon).", "Together these used 112 vCPU-hours."]}}